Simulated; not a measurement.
{"series": "NH at the O vacancy of amorphous SiO₂ in a stack of amorphous HfO₂ on amorphous SiO₂, by its depth at interface 1, amorphous HfO₂ under amorphous SiO₂", "what_changes": "its depth, and with it the local bonds and strain, which differ from site to site", "about": "These values are gathered from the members' own records, and the series may have further members that aren't given here. A pair of members is compared in the methods that have both. The methods disagree on it if two put it in opposite orders, each by more than any stated margin, and it's otherwise too close to tell if one is within that margin. Signs are counted likewise. A percentage is null where the mean size is within the margin. Agreement between methods doesn't show that they're right.", "quantities": [{"quantity": "the binding energy against the free atoms or radicals, in eV, with the Fermi level at mid-gap in amorphous HfO₂", "methods_and_checks": ["Plane-wave PAW DFT, with waves that fade out about a cutoff of 510 eV and end at 561, the one k-point (¼, ¼, ¼) and 0.01 eV of Gaussian smearing. The meta-GGA r²SCAN and the screened hybrid HSE06 each relaxed all the atoms, at a fixed lattice. The learned potential PET-MAD proposed the forms. Each defect is in its lowest held charge, and a group such as OH is whole unless a note says otherwise. A layer's band edges are calculated apart, in the same functional on a k-mesh, and lined up by the potential at its inner atoms. They are the bulk material's, and lack a thin layer's confinement, though a monolayer's are those of the lone sheet. A crystal's have r²SCAN's shift from spin–orbit coupling, which nothing else has, and a glass's lie in the tails of its bands. Against 10 measured activation energies of H₂'s reaction with dangling bonds and of the H's loss, with zero-point terms, HSE06 was 0.35 eV off on average (16% of their size). That missed our marks, but beat predicting no change between like cases. The others' mean misses were: HISS 0.36 eV (17%), r²SCAN 0.39 eV (18%). At the Si and Ge of a channel, its barriers counted from H₂ in the gas were on average 0.33 eV too low (21%), and its energies to free an H atom 0.48 eV too high (18%). Some of the measured barriers count from H₂ dissolved in the oxide, which could move that first error by 0.1 eV (6%) either way. Those are all in Si, SiGe, SiC or SiO₂, and no other material's, passivant's or step's energy was checked. r²SCAN's anharmonic X–H stretches were on average 2.6% from 12 measured ones, some of them on free surfaces. That failed our check, as it did no better between like cases than predicting no change. Against 10 measured levels of dangling bonds at Si and SiC under SiO₂, HSE06 was 0.58 eV off on average (28% of the gap). That failed our check, as it did no better between like cases than predicting no change. On Si its +1/0 levels were on average 0.31 eV too low (28%), and its 0/−1 levels 0.13 eV too high (12%). On SiC those of a C adatom over a second-layer C, which may not be the measured centre, were 2.01 eV too high (62%). Against 46 measured levels of main-group defects in bulk crystals, placed in the middle of such stacks' channels, HSE06 gave a value for 43, and was 0.13 eV off on average (7% of the gap). That missed our marks, but beat predicting no change between like cases. Against 24 measured levels of transition metals placed likewise, HSE06 was 0.18 eV off on average (13% of the gap). That passed our check. Against 9 measured levels in insulators, which are less surely assigned, HSE06 gave a value for 7, and was 0.54 eV off on average (8% of the insulator's calculated gap), mostly too low. That missed our marks, but beat predicting no change between like cases. Against 36 measured valence offsets at insulators, HSE06 was 0.73 eV off on average (36% of their size), mostly too low. That missed our marks, but beat predicting no change between like cases. HSE06's isotropic hyperfine couplings were a median of 22% from 9 measured ones. That missed our marks, but beat predicting no change between like cases. For amorphous HfO₂ on amorphous SiO₂, the HSE06 barrier for holes from amorphous HfO₂ into amorphous SiO₂, as a mean over its interfaces, is 0.37 eV (36%) under the median of 2 laboratories' measurements."], "members": [{"member": "at a depth of -0.3 Å (O71, which was bonded to one Hf and one Si)", "note": "At mid-gap HSE06 has the charge +2 when bare, and 0 with the passivant. With the passivant: In HSE06 these atoms have left their sites in the clean stack, by up to 1.6 Å: in charge −2, N226. The energies and levels of such a charge include that rearrangement. With the passivant: In charge −2 the atoms ended in different forms in HSE06 and r²SCAN, so part of their difference is one of structure. ", "HSE06": 5.25, "HISS": 5.1, "r²SCAN": 5.94}, {"member": "at a depth of 5.5 Å (O168, which was bonded to two Si)", "HSE06": 4.66, "HISS": 4.74, "r²SCAN": 4.78}], "agreement": {"margin": 0.05, "all methods": {"on_each_member's_sign": {"agree": 2, "disagree": 0}, "on_each_pair's_order": {"agree": 1, "disagree": 0}}, "HISS against HSE06": {"on_each_member's_sign": {"agree": 2, "disagree": 0}, "on_each_pair's_order": {"agree": 1, "disagree": 0}, "mean_difference": -0.035, "mean_absolute_difference_as_percent_of_the_mean_size": 2.3, "mean_absolute_difference_in_changes_between_members_as_percent_of_their_mean_size": 39.0}, "r²SCAN against HSE06": {"on_each_member's_sign": {"agree": 2, "disagree": 0}, "on_each_pair's_order": {"agree": 1, "disagree": 0}, "mean_difference": 0.405, "mean_absolute_difference_as_percent_of_the_mean_size": 8.2, "mean_absolute_difference_in_changes_between_members_as_percent_of_their_mean_size": 96.6}}}, {"quantity": "the energy that passivation takes up, in eV, with atoms exchanged with their elements and the Fermi level at mid-gap in amorphous HfO₂", "methods_and_checks": ["Plane-wave PAW DFT, with waves that fade out about a cutoff of 510 eV and end at 561, the one k-point (¼, ¼, ¼) and 0.01 eV of Gaussian smearing. The meta-GGA r²SCAN and the screened hybrid HSE06 each relaxed all the atoms, at a fixed lattice. The learned potential PET-MAD proposed the forms. Each defect is in its lowest held charge, and a group such as OH is whole unless a note says otherwise. A layer's band edges are calculated apart, in the same functional on a k-mesh, and lined up by the potential at its inner atoms. They are the bulk material's, and lack a thin layer's confinement, though a monolayer's are those of the lone sheet. A crystal's have r²SCAN's shift from spin–orbit coupling, which nothing else has, and a glass's lie in the tails of its bands. Against 10 measured activation energies of H₂'s reaction with dangling bonds and of the H's loss, with zero-point terms, HSE06 was 0.35 eV off on average (16% of their size). That missed our marks, but beat predicting no change between like cases. The others' mean misses were: HISS 0.36 eV (17%), r²SCAN 0.39 eV (18%). At the Si and Ge of a channel, its barriers counted from H₂ in the gas were on average 0.33 eV too low (21%), and its energies to free an H atom 0.48 eV too high (18%). Some of the measured barriers count from H₂ dissolved in the oxide, which could move that first error by 0.1 eV (6%) either way. Those are all in Si, SiGe, SiC or SiO₂, and no other material's, passivant's or step's energy was checked. r²SCAN's anharmonic X–H stretches were on average 2.6% from 12 measured ones, some of them on free surfaces. That failed our check, as it did no better between like cases than predicting no change. Against 10 measured levels of dangling bonds at Si and SiC under SiO₂, HSE06 was 0.58 eV off on average (28% of the gap). That failed our check, as it did no better between like cases than predicting no change. On Si its +1/0 levels were on average 0.31 eV too low (28%), and its 0/−1 levels 0.13 eV too high (12%). On SiC those of a C adatom over a second-layer C, which may not be the measured centre, were 2.01 eV too high (62%). Against 46 measured levels of main-group defects in bulk crystals, placed in the middle of such stacks' channels, HSE06 gave a value for 43, and was 0.13 eV off on average (7% of the gap). That missed our marks, but beat predicting no change between like cases. Against 24 measured levels of transition metals placed likewise, HSE06 was 0.18 eV off on average (13% of the gap). That passed our check. Against 9 measured levels in insulators, which are less surely assigned, HSE06 gave a value for 7, and was 0.54 eV off on average (8% of the insulator's calculated gap), mostly too low. That missed our marks, but beat predicting no change between like cases. Against 36 measured valence offsets at insulators, HSE06 was 0.73 eV off on average (36% of their size), mostly too low. That missed our marks, but beat predicting no change between like cases. HSE06's isotropic hyperfine couplings were a median of 22% from 9 measured ones. That missed our marks, but beat predicting no change between like cases. For amorphous HfO₂ on amorphous SiO₂, the HSE06 barrier for holes from amorphous HfO₂ into amorphous SiO₂, as a mean over its interfaces, is 0.37 eV (36%) under the median of 2 laboratories' measurements."], "members": [{"member": "at a depth of -0.3 Å (O71, which was bonded to one Hf and one Si)", "note": "At mid-gap HSE06 has the charge +2 when bare, and 0 with the passivant. With the passivant: In HSE06 these atoms have left their sites in the clean stack, by up to 1.6 Å: in charge −2, N226. The energies and levels of such a charge include that rearrangement. With the passivant: In charge −2 the atoms ended in different forms in HSE06 and r²SCAN, so part of their difference is one of structure. ", "HSE06": -1.78, "HISS": -1.79, "r²SCAN": -2.48}, {"member": "at a depth of 5.5 Å (O168, which was bonded to two Si)", "HSE06": -1.19, "HISS": -1.44, "r²SCAN": -1.33}], "agreement": {"margin": 0.05, "all methods": {"on_each_member's_sign": {"agree": 2, "disagree": 0}, "on_each_pair's_order": {"agree": 1, "disagree": 0}}, "HISS against HSE06": {"on_each_member's_sign": {"agree": 2, "disagree": 0}, "on_each_pair's_order": {"agree": 1, "disagree": 0}, "mean_difference": -0.13, "mean_absolute_difference_as_percent_of_the_mean_size": 8.8, "mean_absolute_difference_in_changes_between_members_as_percent_of_their_mean_size": 40.7}, "r²SCAN against HSE06": {"on_each_member's_sign": {"agree": 2, "disagree": 0}, "on_each_pair's_order": {"agree": 1, "disagree": 0}, "mean_difference": -0.42, "mean_absolute_difference_as_percent_of_the_mean_size": 28.3, "mean_absolute_difference_in_changes_between_members_as_percent_of_their_mean_size": 94.9}}}, {"quantity": "the level +2/+1 with the passivant, in eV over the valence edge of amorphous HfO₂", "methods_and_checks": ["Plane-wave PAW DFT, with waves that fade out about a cutoff of 510 eV and end at 561, the one k-point (¼, ¼, ¼) and 0.01 eV of Gaussian smearing. The meta-GGA r²SCAN and the screened hybrid HSE06 each relaxed all the atoms, at a fixed lattice. The learned potential PET-MAD proposed the forms. Each defect is in its lowest held charge, and a group such as OH is whole unless a note says otherwise. A layer's band edges are calculated apart, in the same functional on a k-mesh, and lined up by the potential at its inner atoms. They are the bulk material's, and lack a thin layer's confinement, though a monolayer's are those of the lone sheet. A crystal's have r²SCAN's shift from spin–orbit coupling, which nothing else has, and a glass's lie in the tails of its bands. Against 10 measured activation energies of H₂'s reaction with dangling bonds and of the H's loss, with zero-point terms, HSE06 was 0.35 eV off on average (16% of their size). That missed our marks, but beat predicting no change between like cases. The others' mean misses were: HISS 0.36 eV (17%), r²SCAN 0.39 eV (18%). At the Si and Ge of a channel, its barriers counted from H₂ in the gas were on average 0.33 eV too low (21%), and its energies to free an H atom 0.48 eV too high (18%). Some of the measured barriers count from H₂ dissolved in the oxide, which could move that first error by 0.1 eV (6%) either way. Those are all in Si, SiGe, SiC or SiO₂, and no other material's, passivant's or step's energy was checked. r²SCAN's anharmonic X–H stretches were on average 2.6% from 12 measured ones, some of them on free surfaces. That failed our check, as it did no better between like cases than predicting no change. Against 10 measured levels of dangling bonds at Si and SiC under SiO₂, HSE06 was 0.58 eV off on average (28% of the gap). That failed our check, as it did no better between like cases than predicting no change. On Si its +1/0 levels were on average 0.31 eV too low (28%), and its 0/−1 levels 0.13 eV too high (12%). On SiC those of a C adatom over a second-layer C, which may not be the measured centre, were 2.01 eV too high (62%). Against 46 measured levels of main-group defects in bulk crystals, placed in the middle of such stacks' channels, HSE06 gave a value for 43, and was 0.13 eV off on average (7% of the gap). That missed our marks, but beat predicting no change between like cases. Against 24 measured levels of transition metals placed likewise, HSE06 was 0.18 eV off on average (13% of the gap). That passed our check. Against 9 measured levels in insulators, which are less surely assigned, HSE06 gave a value for 7, and was 0.54 eV off on average (8% of the insulator's calculated gap), mostly too low. That missed our marks, but beat predicting no change between like cases. Against 36 measured valence offsets at insulators, HSE06 was 0.73 eV off on average (36% of their size), mostly too low. That missed our marks, but beat predicting no change between like cases. HSE06's isotropic hyperfine couplings were a median of 22% from 9 measured ones. That missed our marks, but beat predicting no change between like cases. For amorphous HfO₂ on amorphous SiO₂, the HSE06 barrier for holes from amorphous HfO₂ into amorphous SiO₂, as a mean over its interfaces, is 0.37 eV (36%) under the median of 2 laboratories' measurements."], "members": [{"member": "at a depth of -0.3 Å (O71, which was bonded to one Hf and one Si)", "note": "In HSE06 these two charges are never the lowest together. With the passivant: In HSE06 these atoms have left their sites in the clean stack, by up to 1.6 Å: in charge −2, N226. The energies and levels of such a charge include that rearrangement. With the passivant: In charge −2 the atoms ended in different forms in HSE06 and r²SCAN, so part of their difference is one of structure. ", "HSE06": 1.24, "HISS": 1.63, "TASK": 0.31, "r²SCAN": 0.19}, {"member": "at a depth of 5.5 Å (O168, which was bonded to two Si)", "HSE06": 0.23, "HISS": 0.63, "TASK": -0.99}], "agreement": {"margin": 0.05, "HISS against HSE06": {"on_each_member's_sign": {"agree": 2, "disagree": 0}, "on_each_pair's_order": {"agree": 1, "disagree": 0}, "mean_difference": 0.395, "mean_absolute_difference_as_percent_of_the_mean_size": 53.7, "mean_absolute_difference_in_changes_between_members_as_percent_of_their_mean_size": 1.0}, "TASK against HSE06": {"on_each_member's_sign": {"agree": 1, "disagree": 1}, "on_each_pair's_order": {"agree": 1, "disagree": 0}, "mean_difference": -1.07, "mean_absolute_difference_as_percent_of_the_mean_size": 146.3, "mean_absolute_difference_in_changes_between_members_as_percent_of_their_mean_size": 28.7}}}, {"quantity": "the level +1/0 with the passivant, in eV over the valence edge of amorphous HfO₂", "methods_and_checks": ["Plane-wave PAW DFT, with waves that fade out about a cutoff of 510 eV and end at 561, the one k-point (¼, ¼, ¼) and 0.01 eV of Gaussian smearing. The meta-GGA r²SCAN and the screened hybrid HSE06 each relaxed all the atoms, at a fixed lattice. The learned potential PET-MAD proposed the forms. Each defect is in its lowest held charge, and a group such as OH is whole unless a note says otherwise. A layer's band edges are calculated apart, in the same functional on a k-mesh, and lined up by the potential at its inner atoms. They are the bulk material's, and lack a thin layer's confinement, though a monolayer's are those of the lone sheet. A crystal's have r²SCAN's shift from spin–orbit coupling, which nothing else has, and a glass's lie in the tails of its bands. Against 10 measured activation energies of H₂'s reaction with dangling bonds and of the H's loss, with zero-point terms, HSE06 was 0.35 eV off on average (16% of their size). That missed our marks, but beat predicting no change between like cases. The others' mean misses were: HISS 0.36 eV (17%), r²SCAN 0.39 eV (18%). At the Si and Ge of a channel, its barriers counted from H₂ in the gas were on average 0.33 eV too low (21%), and its energies to free an H atom 0.48 eV too high (18%). Some of the measured barriers count from H₂ dissolved in the oxide, which could move that first error by 0.1 eV (6%) either way. Those are all in Si, SiGe, SiC or SiO₂, and no other material's, passivant's or step's energy was checked. r²SCAN's anharmonic X–H stretches were on average 2.6% from 12 measured ones, some of them on free surfaces. That failed our check, as it did no better between like cases than predicting no change. Against 10 measured levels of dangling bonds at Si and SiC under SiO₂, HSE06 was 0.58 eV off on average (28% of the gap). That failed our check, as it did no better between like cases than predicting no change. On Si its +1/0 levels were on average 0.31 eV too low (28%), and its 0/−1 levels 0.13 eV too high (12%). On SiC those of a C adatom over a second-layer C, which may not be the measured centre, were 2.01 eV too high (62%). Against 46 measured levels of main-group defects in bulk crystals, placed in the middle of such stacks' channels, HSE06 gave a value for 43, and was 0.13 eV off on average (7% of the gap). That missed our marks, but beat predicting no change between like cases. Against 24 measured levels of transition metals placed likewise, HSE06 was 0.18 eV off on average (13% of the gap). That passed our check. Against 9 measured levels in insulators, which are less surely assigned, HSE06 gave a value for 7, and was 0.54 eV off on average (8% of the insulator's calculated gap), mostly too low. That missed our marks, but beat predicting no change between like cases. Against 36 measured valence offsets at insulators, HSE06 was 0.73 eV off on average (36% of their size), mostly too low. That missed our marks, but beat predicting no change between like cases. HSE06's isotropic hyperfine couplings were a median of 22% from 9 measured ones. That missed our marks, but beat predicting no change between like cases. For amorphous HfO₂ on amorphous SiO₂, the HSE06 barrier for holes from amorphous HfO₂ into amorphous SiO₂, as a mean over its interfaces, is 0.37 eV (36%) under the median of 2 laboratories' measurements."], "members": [{"member": "at a depth of -0.3 Å (O71, which was bonded to one Hf and one Si)", "note": "In HSE06 these two charges are never the lowest together. With the passivant: In HSE06 these atoms have left their sites in the clean stack, by up to 1.6 Å: in charge −2, N226. The energies and levels of such a charge include that rearrangement. With the passivant: In charge −2 the atoms ended in different forms in HSE06 and r²SCAN, so part of their difference is one of structure. ", "HSE06": 0.97, "HISS": 1.5, "TASK": 0.3, "r²SCAN": 0.29}, {"member": "at a depth of 5.5 Å (O168, which was bonded to two Si)", "HSE06": 0.75, "HISS": 1.27, "TASK": -0.17, "r²SCAN": 0.13}], "agreement": {"margin": 0.05, "HISS against HSE06": {"on_each_member's_sign": {"agree": 2, "disagree": 0}, "on_each_pair's_order": {"agree": 1, "disagree": 0}, "mean_difference": 0.525, "mean_absolute_difference_as_percent_of_the_mean_size": 61.0, "mean_absolute_difference_in_changes_between_members_as_percent_of_their_mean_size": 4.5}, "TASK against HSE06": {"on_each_member's_sign": {"agree": 1, "disagree": 1}, "on_each_pair's_order": {"agree": 1, "disagree": 0}, "mean_difference": -0.795, "mean_absolute_difference_as_percent_of_the_mean_size": 92.4, "mean_absolute_difference_in_changes_between_members_as_percent_of_their_mean_size": 113.6}, "r²SCAN against HSE06": {"on_each_member's_sign": {"agree": 2, "disagree": 0}, "on_each_pair's_order": {"agree": 1, "disagree": 0}, "mean_difference": -0.65, "mean_absolute_difference_as_percent_of_the_mean_size": 75.6, "mean_absolute_difference_in_changes_between_members_as_percent_of_their_mean_size": 27.3}}}]}